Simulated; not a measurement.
{"formula": "HfIrBi", "space_group": "F-43m", "property": "dielectric response", "method": {"name": "r²SCAN perturbation theory, at 0 K", "program": "dft", "known_error": "In our tests against measurements, in r²SCAN, electronic permittivities were typically 5% off (81 crystals)."}, "notes": ["HSE06, or a U, can also open a gap in a crystal that is really a metal, and an insulator's response then doesn't apply to it."], "caution": "The crystal's structure or ground state is in some doubt; see the notes after the results.", "values": {"static_permittivity": null, "electronic_permittivity": null, "ionic_permittivity": null, "refractive_index": null, "principal_refractive_indices": null, "birefringence": null, "reflectance_below_the_gap": null, "electronic_polarisability_Å3_per_formula_unit": null, "static_permittivity_tensor": null, "electronic_permittivity_tensor": null, "born_charges_e": null, "infrared_active_frequencies_cm-1": null, "permittivity_that_each_adds": null, "other_optical_frequencies_cm-1": null, "highest_polar_longitudinal_frequency_cm-1": null}, "structure": {"cell": {"a": 6.417}, "sites": [["Hf", "4a", 0, 0, 0], ["Ir", "4c", 0.25, 0.25, 0.25], ["Bi", "4b", 0.5, 0.5, 0.5]], "relaxed_in": "r²SCAN", "starting_structure": "a calculated one from the Alexandria database"}, "ground_state": {"method": "r²SCAN", "program": "dft", "energy_above_hull_meV_per_atom": 0, "magnetic_order": "none"}, "notes_on_the_results": {"notes": ["No permittivity is given. In r²SCAN the crystal has no gap, so it screens a steady field completely.", "The crystal has no gap in r²SCAN, and a separate run found one of 0.06 eV in HSE06. In our tests on eight semiconductors of Ru or Ir, HSE06's gaps were 0.3 eV wider than measured on average, and r²SCAN's were the nearer in six. Band gap in HSE06, with spin–orbit coupling: none, or under 0.05 eV, against 0.06 eV without it.", "The remaining notes are on the crystal's structure and ground state.", "The ground state's bands, in r²SCAN, touch or overlap only slightly, and that functional can close a real gap."]}}